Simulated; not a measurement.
{"formula": "YWN3", "space_group": "C2/m", "property": "band gap", "method": {"name": "HSE06, without phonons or spin–orbit coupling, but for the values that name the coupling", "program": "dft", "known_error": "In our tests on 150 semiconductors to which it gave 1 to 4 eV, HSE06 missed the measured gap by 0.3 eV on average, and was up to about 1 eV too narrow in ionic ones."}, "notes": ["HSE06's band edges were sought on its k-mesh, at points where the ground state's bands lie at or near their edges, and where its own levels pointed to a narrower gap. So a place that symmetry doesn't fix is usually taken from those bands, and is only rough.", "The change that spin–orbit coupling makes to the gap is from HSE06 made self-consistent with it.", "Coordinates of k are in the reciprocal axes of the conventional cell."], "caution": "The crystal's structure or ground state is in some doubt; see the notes after the results.", "structure": {"cell": {"a": 13.776, "b": 3.535, "c": 5.928, "beta": 93.2}, "sites": [["Y", "4i", 0.1424, 0, 0.3755], ["W", "4i", 0.418, 0, 0.1855], ["N", "4i", 0.0349, 0, 0.72], ["N", "4i", 0.3123, 0, 0.3588], ["N", "4i", 0.3843, 0, 0.887]], "relaxed_in": "r²SCAN", "starting_structure": "a calculated one from the Alexandria database"}, "values": {"band_gap_eV": 1.4, "gap_type": "indirect", "valence_top_at": "near k = (0.39, 0.15, −0.25)", "conduction_bottom_at": "near k = (0, 0.5, 0)", "least_direct_gap_eV": 1.58, "least_direct_gap_at": "near k = (0.06, 0.48, −0.02)", "band_gap_with_spin_orbit_eV": 1.39, "least_direct_gap_with_spin_orbit_eV": 1.57}, "ground_state": {"method": "r²SCAN", "program": "dft", "energy_above_hull_meV_per_atom": 75, "band_gap_eV": 0.88, "band_gap_with_spin_orbit_eV": 0.87, "magnetic_order": "none"}, "notes_on_the_results": {"notes": ["The remaining notes are on the crystal's structure and ground state.", "The crystal lies 75 meV per atom above another structure of this formula, one from our own calculations in space group Pnma."]}, "run_times": {"this_property": ["HSE06 single point with band energies, 2 runs (10 atoms): 10 s (30 k-points, bands at 3 k-points) and 30 s (135 k-points, bands at 10 k-points) on 16 vCPUs (Intel Xeon).", "HSE06+SOC single point with band energies (10 atoms, 30 k-points, bands at 3 k-points): 55 s on 16 vCPUs (Intel Xeon).", "Together these used 25 vCPU-minutes."]}}